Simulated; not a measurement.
{"property": "charge levels of a point defect", "host": "germanium", "formula": "Ge", "space_group": "Fd-3m", "defect": "N on a site of Ge", "symbol": "N_Ge", "method": "The defects' values and the gaps are calculated by DFT, and not measured. The main ones are the hybrid HSE06's, with r²SCAN's beside them where those were obtained. The program is the DFT code, a plane-wave PAW code, at 420 eV, with one mean-value k-point in each supercell. In every functional the cell is held at r²SCAN's lattice, and the host's sites and the distances between them are r²SCAN's. At each charge r²SCAN relaxed many starts in the small cell (sites, bonds made or broken, spins and random moves), and the best of those in the main cell. HSE06 then relaxed the best few at the charges that might be stable, with further starts where a carrier might settle on one atom. In the main cell the lowest states' energies add r²SCAN's change from that k-point to a 2×2×2 mesh. Charged cells have Kumagai and Oba's correction (Phys. Rev. B 89, 195205), by our own code, with the static permittivity. Band edges are the perfect crystal's in the same functional, a hybrid's from a coarse mesh plus r²SCAN's change to a fine one, and they aren't shifted to the measured gap. As a check of the size, r²SCAN's lowest structures were relaxed again in the large cell. There is no spin–orbit coupling, dispersion term or vibrational energy. Each run's spin is collinear and fixed. Open shells with no net spin were tried only on dangling bonds in a covalent crystal, or where some moments had turned over by themselves. Holes on separate anions were mostly tried only with parallel spins, so their net spin is undecided.", "known_error": "Against 60 measured levels of pairs, most of them in Si and none a deep one in an oxide, this method's HSE06 missed by 0.09 eV on average and by at most 0.42, so close levels or spins may be in the wrong order, and 14 of the 60 came out metastable or at or beyond a band's edge. Against 18 measured binding energies HSE06 missed by 0.21 eV on average and by at most 0.74, nearly always binding too strongly. Other functionals' values weren't checked against measurements. Levels in wide-gap oxides and nitrides are probably less sure, since they move with the share of exact exchange. The large cell moved about 95% of r²SCAN's levels and bindings by 0.09 eV or less, though it tends to move a layered host's further. Searching 61 defects again, with three times the random moves, found a lower state in HSE06 for 5 of them, by 0.2 to 0.5 eV, and at 7 of 183 stable charges.", "definitions": "Each charge has the lowest sites, shape and spin that were found for it, so a level may join states on unlike sites. Levels are thermodynamic. Stable charges, structures and unlabelled values are HSE06's. A level at or just beyond an edge is of a localised state, and may lie inside the real gap, above all where HSE06's is too narrow. Another functional's values are for the same charges, from its own valence band, and may lie outside its own gap. They're left out where no such state was obtained in it, or its lowest isn't counted. A state isn't counted if a carrier has over 30% of its weight spread on the far half of the atoms, so shallow, hydrogen-like levels are missing, and such a donor or acceptor shows as charged across the gap. Nor is one in which the host breaks down at an extreme charge, by joining its anions with more holes than the parts bring or by further atoms leaving their sites, though most that have a milder charge's shape do count, as do most pairs with v_O at +2. Such states weren't searched in full. A state's energy is its cell's less the perfect cell's, with its electrons exchanged at the valence band's top and no reservoir for its atoms. Its nearest atoms are in Å from its middle. An atom's moment is the spin in its share of the cell, which can be a neighbour's dangling bond's. A small v is a vacancy.", "notes_with_values_in_HSE06_unless_they_name_another_method": [], "band_gap_eV": {"HSE06": 0.75, "r2SCAN": 0.35}, "stable_charges_in_HSE06": [1, 0, -1], "charge_transition_levels": [{"transition": "(+1/0)", "above_valence_band_eV": {"HSE06": 0.31, "r2SCAN": 0.06, "r2SCAN_in_the_large_cell": 0.13}, "below_conduction_band_in_HSE06_eV": 0.44}, {"transition": "(0/-1)", "above_valence_band_eV": {"HSE06": 0.38, "r2SCAN": 0.24, "r2SCAN_in_the_large_cell": 0.22}, "below_conduction_band_in_HSE06_eV": 0.37}], "states": [{"method": "HSE06, with r²SCAN's change to the finer mesh in its energy", "charge": 1, "stable_for_fermi_levels_eV": [0.0, 0.31], "net_spin_μB": 0, "structure": "One N lies on a 4-fold site of Ge, with 4 Ge at 2.12 Å.", "energy_eV": {"HSE06": 3914.555}, "of_which_Kumagai_Oba_correction_eV": 0.028, "nearest_atoms": ["N 0.00 0.00 0.00", "Ge 1.22 1.22 1.22", "Ge 1.22 -1.22 -1.22", "Ge -1.22 1.23 -1.23", "Ge -1.23 -1.23 1.23"]}, {"method": "HSE06, with r²SCAN's change to the finer mesh in its energy", "charge": 0, "stable_for_fermi_levels_eV": [0.31, 0.38], "net_spin_μB": 1, "structure": "One N lies on a 4-fold site of Ge, with 4 Ge at 2.10 to 2.13 Å. No atom near it has a moment of 0.1 μB.", "energy_eV": {"HSE06": 3914.861}, "of_which_Kumagai_Oba_correction_eV": 0, "nearest_atoms": ["N 0.00 0.00 0.00", "Ge -1.21 -1.21 1.21", "Ge 1.23 1.23 1.23", "Ge 1.23 -1.23 -1.23", "Ge -1.23 1.23 -1.23"], "next_state_found": {"method": "HSE06, with r²SCAN's change to the finer mesh in its energy", "higher_by_eV": {"HSE06": 0.03}, "net_spin_μB": 1, "structure": "One N lies 0.47 Å from a 4-fold site of Ge, with 3 Ge at 1.97 to 1.98 Å. Its largest moments, in μB, are 0.43 on Ge and 0.12 on N."}}, {"method": "HSE06, with r²SCAN's change to the finer mesh in its energy", "charge": -1, "stable_for_fermi_levels_eV": [0.38, 0.75], "net_spin_μB": 0, "structure": "One N lies 0.87 Å from a 4-fold site of Ge, with 3 Ge at 1.93 to 1.94 Å.", "energy_eV": {"HSE06": 3915.241}, "of_which_Kumagai_Oba_correction_eV": 0.104, "nearest_atoms": ["N 0.00 0.00 0.00", "Ge -0.81 0.80 -1.56", "Ge 1.56 0.80 0.81", "Ge -0.80 -1.57 0.81", "Ge 1.76 -1.78 -1.76", "Ge -2.36 2.35 -0.45", "Ge 0.45 2.35 2.36", "Ge -2.36 -0.46 2.36"], "next_state_found": {"method": "HSE06, with r²SCAN's change to the finer mesh in its energy", "higher_by_eV": {"HSE06": 0.15}, "net_spin_μB": 0, "structure": "One N lies on a 4-fold site of Ge, with 4 Ge at 2.09 to 2.13 Å."}}], "search": {"charges_tried": [-3, -2, -1, 0, 1, 2, 3], "r2SCAN_relaxations_in_the_small_cell": 322, "r2SCAN_relaxations_in_the_main_cell": 19, "HSE06_relaxations": 6}, "host_crystal": {"lattice": "relaxed in r²SCAN", "primitive_cell_Å": ["0.0000 2.8377 -2.8377", "-2.8373 -2.8377 0.0000", "0.0000 2.8377 2.8377"], "atoms_Å": ["Ge -2.1280 0.7094 -2.1283", "Ge -0.7093 2.1283 2.1283"], "static_permittivity_in_r2SCAN_xx_yy_zz": [17.6, 17.6, 17.6], "supercells": {"small": {"atoms": 64, "nearest_image_Å": 11.3}, "main": {"atoms": 216, "nearest_image_Å": 17.0, "matrix": [[3, 6, 3], [3, 0, 3], [3, 0, -3]], "k_point": [0.23, -0.23, -0.25]}, "large": {"atoms": 440, "nearest_image_Å": 23.7}}}, "run_times": ["search of many r²SCAN relaxations, four at a time, in the small cell, 7 runs (64 atoms): 813 to 1,877 s each on 16 vCPUs (AMD EPYC).", "r²SCAN relaxation, in the main cell: 79 s on 32 vCPUs (AMD EPYC).", "r²SCAN relaxation, in the main cell, 19 runs: 6 to 18 s each on one H100.", "HSE06 band edges, in the primitive cell (2 atoms): 10 s on 32 vCPUs (AMD EPYC).", "r²SCAN band edges, in the primitive cell, 2 runs (2 atoms): 6 to 20 s each on 32 vCPUs (AMD EPYC).", "HSE06 relaxation, in the main cell, 7 runs: 16 to 44 s each on one H100.", "r²SCAN single point, in the main cell on 2×2×2 k-points: 239 s on 32 vCPUs (AMD EPYC).", "r²SCAN single point, in the main cell on 2×2×2 k-points, 11 runs: 10 to 21 s each on one H100.", "r²SCAN single point, in the main cell, 5 runs: 5 to 8 s each on one H100.", "r²SCAN relaxation, in the large cell, 4 runs: 14 to 35 s each on one H100."]}